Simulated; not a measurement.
{"formula": "Zr3CoNiCuAl3", "space_group": "P-6", "property": "Bader charges", "method": {"name": "r²SCAN, with Bader's analysis of the density", "program": "our DFT code", "known_error": "In our tests on over 100 crystals, our DFT code's and VASP's mean charges of an element differed by 0.01 e in the median, and by about 0.3 e at most, in perchlorates, where our DFT code's match a calculation with all the electrons."}, "notes": ["A Bader charge is not an oxidation state: in a salt it's usually smaller, and in an alloy it also counts how the atoms share the space.", "Our own script averages the atoms' charges, and gives any maximum of the density on a bond between two like atoms of a non-metal or metalloid to those atoms.", "Electrons between the atoms, as in an electride, count as an atom's unless the density has a maximum there."], "caution": "The crystal's structure or ground state is in some doubt; see the notes after the results.", "values": {"mean_charges_e": {"Zr": 1.45, "Co": -2.07, "Ni": -3.04, "Cu": -1.82, "Al": 0.86}, "mean_basin_volumes_Å3": {"Zr": 14.5, "Co": 20.5, "Ni": 24.2, "Cu": 21.1, "Al": 11.5}}, "structure": {"cell": {"a": 6.93, "c": 3.46}, "sites": [["Zr", "3j", 0.3189, 0.0662, 0], ["Co", "1b", 0, 0, 0.5], ["Ni", "1c", "1/3", "2/3", 0], ["Cu", "1f", "2/3", "1/3", 0.5], ["Al", "3k", 0.0834, 0.6623, 0.5]], "relaxed_in": "r²SCAN", "starting_structure": "a calculated one from the Open Quantum Materials Database"}, "ground_state": {"method": "r²SCAN", "program": "our DFT code", "energy_above_hull_meV_per_atom": 0, "magnetic_order": "antiferromagnetic"}, "notes_on_the_results": {"notes": ["The remaining notes are on the crystal's structure and ground state.", "DFT often gives a metal weak moments that the real one lacks, so this one's may not be real."]}, "run_times": {"this_property": ["Our DFT code, r²SCAN single point with Bader charges, 2 runs (18 atoms, 512 k-points, spin-polarised): 2.4 to 3.6 min each on 16 vCPUs (AMD EPYC)."]}}